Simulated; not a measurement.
{"material": "amorphous SiO₂/largely crystalline HfO₂ with an oxide layer of 50% Mo and 50% Ti", "family": "dipole layers between amorphous silica and largely crystalline hafnia", "design": {"dopant": "Mo", "codopant": "Ti", "share": 50}, "added_cations_1e14_per_cm2": {"Mo": 3.63, "Ti": 3.63}, "method": "Learned potentials made this structure. NEP89 quenched the two films, and PET-MAD relaxed them, and then, with every mass set to 25 u, melted the middle of the stack at 5000 K, held it at 3200 K for 4.5 ps, cooled it to 1400 K in 9 ps and then to 100 K, and relaxed it. r²SCAN at 500 eV (PAW, Γ point, dipole correction) then relaxed it for up to 12 steps, towards 0.12 eV/Å. Atoms tagged 0 stayed where the potentials put them, and those tagged 2 moved as one body. The undoped stacks' and crystalline oxides' values were calculated beforehand in the DFT code, with the same PAW files. A threshold shift is the vacuum step of a blank, which is the same stack with a layer of HfO₂, less this stack's.", "check_against_measurements": "This method missed its check: for six elements, differences between mean shifts were 0.32 V off, where 0.25 was allowed and predicting no change gives 0.44. That supports a large change's direction, and not its size. The other quantities are unchecked. No measured shift was compared for Mo. Measured with Ti alone, in other stacks: about +0.25 V for 1 nm of its oxide (Maeng et al., Applied Physics Letters 96, 082905, 2010).", "limits": "There is no silicon channel, gate metal or fixed charge, and the layer was put at the interface by hand. The potentials have no explicit long-range electrostatics. PET-MAD's energies favour large dipoles more than r²SCAN's do, so it probably exaggerates differences between layers. The slab's free faces can set its gap. The melt's height is fixed by an assumed volume for each oxide, which the added thickness mostly repeats.", "note": "This is one small glass. Its step scatters from glass to glass by 0.6 to 1.2 V, depending on the layer, so only the mean of many is a prediction. A state's shares are as the DFT code divides it among the atoms, and another division would give other shares.", "zero_of_the_shifts": "The blank only adds HfO₂ to HfO₂, which should shift nothing, yet its vacuum step lies 0.26 ± 0.05 V from that of the stack with no layer, for an unknown cause. So the zero of these shifts is unsure by about that much, and those from the blank were mostly more negative than the measured ones.", "threshold_shift_of_all_cells_V": {"mean": -0.268, "standard_error": 0.067, "cells": 127, "mean_from_the_stack_with_no_layer": -0.002}, "r2SCAN": {"vacuum_step_hafnia_less_silica_eV": -0.278, "slab_gap_eV": 1.58, "highest_filled_state_shares": {"Si": 0.0, "O": 0.93, "Hf": 0.07, "Ti": 0.0, "Mo": 0.0}, "lowest_empty_state_shares": {"Si": 0.0, "O": 0.34, "Hf": 0.03, "Ti": 0.2, "Mo": 0.44}, "threshold_shift_V": -0.684, "largest_force_left_eV_per_angstrom": 0.091, "dopants": {"Mo": {"effective_coordination_number": 4.21, "oxygen_bond_angstrom": 1.809, "share_of_its_oxygens_on_Si": 0.06, "share_of_its_oxygens_on_Hf": 0.56}, "Ti": {"effective_coordination_number": 4.06, "oxygen_bond_angstrom": 1.86, "share_of_its_oxygens_on_Si": 0.5, "share_of_its_oxygens_on_Hf": 0.19}}, "Si_O_Si_bridges": 43, "oxygens_on_one_Si": 10, "O_O_bonds": 0}, "structure_from_the_learned_potentials": {"cell_angstrom": [10.5, 10.5, 30.0], "elements": "Si O Si O O Si Si O Si O O O O Si O Si O O O O Si O Si O O Si Si Si O O O O Si O O Si O O O Si O O O Si O Si O O O O O O O Si Si O O O O O O O Si Si Si O Si O O Si O O Hf Hf Hf Hf Hf O O O Hf Hf O Hf Hf O O O O O O Hf O O O O O O Hf Hf O Hf O O O O O O Hf O O O Hf O Hf O Hf Hf O O O O O Hf O Hf O O O O O Hf Hf O Hf Hf O O O O O O O O Ti Ti Mo O O O O O Ti O O Mo O O O O O O Ti Mo O O O O O O O Mo", "tags": "1111001010010000000001011110000101010010101000101011001100011111111100112221222221112211211212121111121211121212221211212212121212211221211121221111111111111111111111111111", "positions_angstrom": [[7.086, 4.789, 9.177], [7.457, 1.226, 13.309], [1.002, 1.186, 11.81], [0.237, 7.8, 12.898], [0.617, 8.298, 5.867], [5.634, 7.336, 8.548], [4.815, 3.3, 10.761], [6.863, 6.361, 8.998], [9.671, 8.421, 11.807], [8.092, 10.269, 7.944], [0.619, 5.64, 6.003], [4.96, 8.022, 9.827], [3.835, 1.949, 5.377], [0.667, 4.243, 6.833], [4.625, 6.351, 7.722], [8.202, 0.136, 6.349], [4.425, 3.103, 7.619], [7.179, 9.641, 5.537], [0.771, 4.534, 8.432], [8.822, 2.155, 8.578], [4.677, 1.736, 8.457], [5.745, 4.171, 9.797], [8.435, 2.931, 7.211], [2.44, 8.884, 9.755], [4.253, 0.645, 13.652], [2.902, 5.678, 11.486], [3.218, 10.041, 13.075], [1.352, 7.004, 6.463], [7.817, 1.752, 6.226], [5.42, 7.312, 5.376], [9.778, 3.491, 6.511], [10.409, 8.929, 10.433], [3.579, 0.453, 6.02], [1.84, 2.536, 12.128], [2.006, 3.444, 6.4], [3.678, 8.436, 10.692], [9.753, 10.49, 5.869], [1.272, 7.04, 8.097], [3.383, 7.189, 11.701], [5.799, 8.831, 5.942], [3.986, 9.646, 11.697], [2.869, 7.014, 5.915], [1.715, 0.067, 12.769], [7.788, 0.97, 8.992], [6.238, 1.427, 8.781], [0.658, 9.84, 6.365], [8.28, 4.714, 10.265], [2.009, 0.063, 5.81], [0.029, 5.99, 10.439], [0.725, 9.852, 7.974], [7.96, 0.684, 10.584], [8.824, 9.612, 12.485], [3.978, 0.544, 7.598], [3.627, 3.347, 6.223], [9.103, 5.748, 11.201], [1.156, 0.689, 10.261], [5.976, 8.555, 7.535], [4.214, 4.76, 5.624], [7.401, 4.099, 7.734], [1.937, 5.345, 12.762], [8.587, 7.274, 11.387], [4.027, 2.156, 9.904], [8.948, 5.143, 14.302], [1.079, 5.878, 9.227], [8.479, 0.666, 12.149], [3.877, 4.364, 11.594], [1.046, 9.71, 9.57], [9.13, 5.112, 12.686], [4.566, 9.791, 5.459], [4.319, 6.324, 6.119], [9.942, 1.424, 12.2], [2.492, 5.652, 9.94], [6.917, 4.394, 23.092], [9.505, 2.641, 24.191], [4.254, 9.644, 24.184], [3.014, 4.064, 19.301], [9.507, 9.641, 24.188], [8.358, 0.895, 24.616], [5.508, 6.142, 22.608], [2.786, 6.143, 22.804], [1.671, 4.394, 23.095], [5.38, 6.174, 20.434], [3.71, 3.415, 17.241], [0.148, 2.709, 20.386], [9.504, 6.14, 24.19], [5.548, 4.397, 24.567], [5.026, 1.078, 17.492], [1.54, 4.378, 20.752], [0.298, 7.896, 24.557], [3.617, 5.933, 18.83], [5.883, 3.379, 18.707], [1.671, 7.895, 23.087], [6.003, 4.736, 16.419], [8.356, 4.394, 24.619], [0.947, 4.409, 17.195], [0.297, 4.39, 24.565], [8.847, 7.561, 17.661], [3.748, 1.99, 19.74], [2.903, 7.885, 19.143], [2.976, 0.638, 18.427], [6.649, 1.044, 20.982], [6.92, 7.889, 23.089], [3.935, 9.364, 18.04], [2.784, 2.646, 22.807], [9.03, 9.985, 19.619], [4.239, 7.782, 20.485], [6.75, 6.054, 18.852], [0.259, 2.636, 22.609], [5.541, 2.531, 20.61], [8.038, 6.14, 22.797], [6.828, 7.693, 20.937], [5.505, 2.652, 22.608], [6.921, 0.894, 23.089], [2.784, 9.645, 22.796], [0.24, 9.589, 20.488], [5.547, 0.896, 24.556], [10.375, 6.296, 17.042], [7.985, 8.344, 19.471], [8.358, 7.887, 24.616], [9.57, 4.749, 20.102], [8.033, 2.646, 22.802], [3.107, 7.898, 24.614], [0.981, 0.94, 20.954], [4.254, 2.646, 24.194], [1.59, 7.892, 20.914], [1.668, 0.894, 23.09], [5.339, 7.048, 13.607], [3.107, 0.892, 24.615], [4.286, 4.378, 20.747], [0.256, 9.645, 22.603], [5.548, 7.894, 24.56], [7.202, 6.507, 16.904], [7.976, 4.06, 19.048], [3.107, 4.397, 24.624], [4.256, 6.145, 24.193], [0.31, 6.213, 20.518], [5.507, 9.64, 22.601], [6.555, 8.686, 17.916], [9.992, 2.002, 16.338], [6.86, 4.242, 20.88], [0.263, 6.139, 22.61], [1.019, 6.714, 18.646], [0.298, 0.889, 24.563], [8.03, 9.641, 22.807], [1.142, 6.977, 14.276], [5.517, 1.9, 13.525], [1.082, 2.7, 16.602], [0.75, 7.705, 15.823], [8.548, 3.614, 14.724], [8.977, 2.4, 19.509], [2.168, 1.21, 16.686], [5.138, 9.396, 15.448], [2.566, 3.616, 13.382], [5.244, 7.06, 16.322], [1.422, 2.493, 18.718], [5.846, 10.017, 16.92], [3.01, 8.783, 14.087], [4.197, 3.249, 13.939], [9.55, 7.707, 20.55], [6.09, 2.279, 15.336], [1.584, 3.163, 14.924], [2.931, 6.364, 14.923], [8.078, 2.132, 15.658], [4.329, 7.503, 14.86], [1.672, 9.701, 19.048], [7.344, 0.229, 16.322], [7.587, 2.748, 17.201], [10.452, 5.561, 14.888], [8.719, 5.083, 17.396], [5.701, 2.542, 11.855], [7.976, 6.22, 15.021], [5.456, 3.178, 16.914]]}, "structure_after_r2SCAN": {"cell_angstrom": [10.5, 10.5, 30.0], "elements": "Si O Si O O Si Si O Si O O O O Si O Si O O O O Si O Si O O Si Si Si O O O O Si O O Si O O O Si O O O Si O Si O O O O O O O Si Si O O O O O O O Si Si Si O Si O O Si O O Hf Hf Hf Hf Hf O O O Hf Hf O Hf Hf O O O O O O Hf O O O O O O Hf Hf O Hf O O O O O O Hf O O O Hf O Hf O Hf Hf O O O O O Hf O Hf O O O O O Hf Hf O Hf Hf O O O O O O O O Ti Ti Mo O O O O O Ti O O Mo O O O O O O Ti Mo O O O O O O O Mo", "tags": "1111001010010000000001011110000101010010101000101011001100011111111100112221222221112211211212121111121211121212221211212212121212211221211121221111111111111111111111111111", "positions_angstrom": [[7.143, 4.802, 9.176], [7.64, 1.205, 13.258], [1.156, 1.15, 11.802], [0.413, 7.775, 12.85], [0.617, 8.298, 5.867], [5.634, 7.336, 8.548], [4.911, 3.26, 10.752], [6.863, 6.361, 8.998], [9.801, 8.38, 11.81], [8.092, 10.269, 7.944], [0.619, 5.64, 6.003], [5.006, 8.012, 9.843], [3.835, 1.949, 5.377], [0.667, 4.243, 6.833], [4.625, 6.351, 7.722], [8.202, 0.136, 6.349], [4.425, 3.103, 7.619], [7.179, 9.641, 5.537], [0.771, 4.534, 8.432], [8.822, 2.155, 8.578], [4.677, 1.736, 8.457], [5.833, 4.14, 9.797], [8.435, 2.931, 7.211], [2.498, 8.845, 9.696], [4.372, 0.61, 13.656], [2.98, 5.622, 11.422], [3.335, 10.008, 13.087], [1.352, 7.004, 6.463], [7.817, 1.752, 6.226], [5.42, 7.312, 5.376], [9.778, 3.491, 6.511], [10.478, 8.903, 10.411], [3.579, 0.453, 6.02], [2.036, 2.484, 12.076], [2.006, 3.444, 6.4], [3.706, 8.424, 10.676], [9.753, 10.49, 5.869], [1.272, 7.04, 8.097], [3.373, 7.161, 11.653], [5.799, 8.831, 5.942], [4.032, 9.636, 11.664], [2.869, 7.014, 5.915], [1.823, 0.038, 12.806], [7.788, 0.97, 8.992], [6.238, 1.427, 8.781], [0.658, 9.84, 6.365], [8.382, 4.75, 10.207], [2.009, 0.063, 5.81], [0.157, 6.019, 10.436], [0.725, 9.852, 7.974], [8.039, 0.643, 10.56], [8.972, 9.589, 12.474], [3.978, 0.544, 7.598], [3.627, 3.347, 6.223], [9.237, 5.721, 11.177], [1.295, 0.643, 10.255], [5.976, 8.555, 7.535], [4.214, 4.76, 5.624], [7.401, 4.099, 7.734], [2.011, 5.257, 12.672], [8.704, 7.228, 11.436], [4.051, 2.163, 9.904], [9.264, 5.024, 14.218], [1.163, 5.861, 9.208], [8.629, 0.632, 12.098], [4.019, 4.364, 11.582], [1.107, 9.686, 9.551], [9.371, 4.99, 12.599], [4.566, 9.791, 5.459], [4.319, 6.324, 6.119], [10.088, 1.398, 12.138], [2.597, 5.571, 9.867], [7.448, 4.223, 22.903], [10.035, 2.47, 24.002], [4.785, 9.472, 23.995], [3.505, 3.905, 19.172], [10.037, 9.469, 23.999], [8.888, 0.723, 24.427], [6.039, 5.97, 22.419], [3.317, 5.972, 22.614], [2.201, 4.223, 22.906], [5.868, 6.018, 20.274], [4.093, 3.266, 17.117], [0.621, 2.542, 20.214], [10.034, 5.968, 24.001], [6.079, 4.225, 24.378], [5.408, 0.922, 17.287], [2.013, 4.205, 20.583], [0.828, 7.724, 24.368], [4.089, 5.758, 18.676], [6.314, 3.212, 18.552], [2.201, 7.723, 22.898], [6.371, 4.619, 16.304], [8.887, 4.223, 24.43], [1.204, 4.174, 17.072], [0.828, 4.218, 24.376], [9.278, 7.394, 17.544], [4.216, 1.821, 19.58], [3.398, 7.71, 18.964], [3.438, 0.518, 18.231], [7.146, 0.86, 20.776], [7.45, 7.717, 22.9], [4.428, 9.208, 17.82], [3.314, 2.474, 22.618], [9.571, 9.881, 19.437], [4.761, 7.652, 20.27], [7.143, 5.831, 18.664], [0.79, 2.465, 22.42], [6.03, 2.343, 20.44], [8.569, 5.968, 22.608], [7.352, 7.519, 20.731], [6.036, 2.48, 22.419], [7.452, 0.722, 22.9], [3.314, 9.473, 22.607], [0.765, 9.428, 20.3], [6.077, 0.724, 24.367], [10.772, 6.119, 16.921], [8.483, 8.278, 19.292], [8.888, 7.715, 24.427], [10.055, 4.621, 19.844], [8.564, 2.474, 22.613], [3.638, 7.726, 24.425], [1.488, 0.782, 20.754], [4.785, 2.474, 24.004], [2.109, 7.71, 20.719], [2.199, 0.722, 22.9], [5.584, 7.0, 13.344], [3.638, 0.721, 24.426], [4.781, 4.214, 20.604], [0.787, 9.474, 22.414], [6.079, 7.723, 24.371], [7.561, 6.396, 16.766], [8.438, 3.903, 18.855], [3.637, 4.226, 24.435], [4.786, 5.973, 24.004], [0.79, 6.058, 20.339], [6.037, 9.468, 22.412], [7.006, 8.486, 17.679], [10.32, 1.714, 16.167], [7.371, 4.055, 20.695], [0.794, 5.968, 22.421], [1.505, 6.527, 18.462], [0.828, 0.717, 24.374], [8.561, 9.47, 22.618], [1.436, 6.931, 14.151], [5.662, 1.852, 13.472], [1.373, 2.466, 16.501], [1.125, 7.579, 15.734], [8.928, 3.484, 14.628], [9.468, 2.254, 19.297], [2.532, 1.032, 16.513], [5.476, 9.254, 15.211], [2.754, 3.573, 13.337], [5.579, 6.902, 16.078], [1.882, 2.302, 18.542], [6.169, 9.808, 16.727], [3.211, 8.696, 14.04], [4.421, 3.226, 13.877], [10.053, 7.575, 20.326], [6.414, 2.205, 15.19], [1.833, 3.009, 14.817], [3.244, 6.234, 14.698], [8.414, 1.957, 15.466], [4.632, 7.397, 14.662], [2.193, 9.538, 18.859], [7.634, 0.081, 16.115], [7.961, 2.57, 17.021], [10.765, 5.48, 14.777], [9.078, 4.944, 17.181], [5.823, 2.448, 11.778], [8.264, 6.116, 14.865], [5.84, 3.058, 16.787]]}, "run_times": ["melt and quench of 2 cells with the learned potential PET-MAD, 64 runs (172 atoms): 2,129 to 6,232 s each on 4 vCPUs (AMD EPYC, Intel Xeon).", "r²SCAN relaxation, 128 runs (172 atoms): 163 to 1,168 s each on 16 vCPUs (AMD EPYC, Intel Xeon).", "HSE06 single point, 4 runs (172 atoms): 788 to 1,011 s each on 16 vCPUs (AMD EPYC)."]}